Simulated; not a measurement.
{"property": "capture of carriers at a defect's level", "host": "α-Al₂O₃", "formula": "Al2O3", "space_group": "R-3c", "defect": "an interstitial Au", "symbol": "Au_i", "level": "(+5/+4)", "series": ["Capture at the levels of Au_i in α-Al₂O₃", "Capture at the (+5/+4) level of Au_i in α-Al₂O₃, alone and with a neighbouring defect", "Capture at the (+5/+4) level of interstitials in α-Al₂O₃", "Capture at the (+5/+4) level of interstitial Au, in several hosts"], "method": "Every value is calculated by DFT, and not measured, in our plane-wave PAW DFT code. Each is under its method's name: the screened hybrid HSE06; DD-r²SCAN, which is r²SCAN with a share of 1/ε∞ = 0.322 of unscreened exact exchange; the middle-range hybrid HISS; or plain r²SCAN, whose gap is too narrow. The cell has 190 sites, on r²SCAN's lattice, with one mean-value k-point and smooth cutoffs centred on 510 eV (HSE06 and HISS) and 540 eV (DD-r²SCAN and r²SCAN). Each charge's start came from a search of many sites, shapes and spins in r²SCAN and HSE06. HSE06 relaxed those starts. To find two states that a downhill path joins, one charge's structure is then given the other charge and relaxed. Each method relaxed both states at those spins, and followed each along the line through the minima, with closed shells kept unpolarised. Lower electronic states were searched for at both minima's structures, and not at the other points. The points take a looser SCF tolerance than the default, which moved a test's energy by under 0.2 meV. Where the carrier leaves its orbital on the defect, the difference of the two curves is extended as a straight line. Levels have Kumagai and Oba's correction (Phys. Rev. B 89, 195205), and count from that method's own band edges. The ions beyond the cell are added, as a second vibration that a point charge displaces, to the relaxation energies, Huang–Rhys factors, light, barriers and cross-sections. Cross-sections follow Alkauskas, Yan and Van de Walle (Phys. Rev. B 90, 075202), on each method's anharmonic curves. All take HSE06's electron–phonon coupling with the bands within 26 meV of the edge, uncorrected for the cell's charge, and a point charge's Sommerfeld factor at HSE06's harmonic mean mass. That analysis is by our own code. There is no spin–orbit coupling, dispersion term, vibrational entropy or narrowing of the gap by vibrations.", "lab_check": {"result": "This kind missed most of the marks that were set before it was compared with measurements. Only its levels passed. The figures are HSE06's, mostly for Si, Ge and GaN, and no gate oxide or silicon nitride was checked.", "levels": "Passed in HSE06 and DD-r²SCAN, and missed in the other two. 55 of 57 were found, and missed by 0.13 eV on average (10% of the gap), and by up to 0.67. DD-r²SCAN's missed by 0.13, HISS's by 0.18 and r²SCAN's by 0.28. Differences within a host missed by 0.14 eV, which is 90% of their mean size, though those over 0.2 eV had the right sign in 93% of pairs. The only three in oxides (Ga₂O₃ and ZnO) were all about 0.4 eV too shallow (34 to 71% of their depth). HSE06's gaps of GaN and AlN are 8% too narrow, and the other hybrids' 5 to 16% too wide. Oxides' gaps may be further off.", "relaxation_energies": "Missed. 20 were too large by 0.17 eV on average (53% of the measured mean), as an offset and not a factor, and the other hybrids' were larger still. In GaN about 0.07 eV of that comes from how the measured ones are defined. Changes within a host were good to 28%, and those over 0.1 eV had the right sign in 96% of pairs. Ten phonon energies were 37% too low, largely as they leave out the ions beyond the cell.", "light": "Missed. All 16 energies were too low, by 0.45 eV on average (17%; DD-r²SCAN's missed by 12% and HISS's by 11%) and by up to 1.3 in ZnO, though changes over 0.2 eV within a host all had the right sign. Ten widths in GaN were within 11% on average, but their order was unreliable.", "cross_sections": "Missed badly. 30 of 44 got a value. The 16 that release under three times their relaxation energy were off by a median factor of 10, and by up to 10⁵. The other 14 were off by a median factor of about 6,000, and by up to 10¹⁰ or more, nearly all too low, as were all 7 at attractive centres.", "barriers": "Missed. The cross-sections' own had a value for only 11, which missed by 0.02 eV on average, or as much as their size. Of the 16 classical barriers on the curves, 8 were under 0.1 eV, and the rest were 0.12 to 2.3 eV. So a high barrier or a small cross-section here doesn't show that the real capture is slow."}, "known_error": "A random sample, of 69 levels of 25 defects, was repeated in HSE06 in a cell about twice as large, at one k-point. In gaps over 2 eV the levels moved by 0.3% of the gap on average, the relaxation energies by 1.5% of their mean and the barriers by 5% of theirs. In narrower gaps those were 1.3%, 7% and 27%, the last mostly in a few cases. Cross-sections typically moved under twofold, but at worst by over 10⁵ (in Ge). By the later, fuller set of those repeats, about one in nine distances between the minima, and one in seven Huang–Rhys factors, moved by 10% or more. Searching 26 crossings in all coordinates changed their barriers by about 20% of their mean, and lowered 5 by over 0.1 eV. In a small cell, VASP's HSE06 repeated 172 sums of the two relaxation energies to 0.3% of their mean in the wider gaps, and to 0.5% in the narrower. In one more it ended in another electronic state, and was 55% higher. A barrier that rests on an extended curve is rough. Searching 47 defects again, with three times the random moves, found a state that was over 0.1 eV lower at 5 of their 154 stable charges (3%), all in oxides.", "definitions": "Q is the mass-weighted distance along the straight line from the higher charge's minimum (x = 0) to the lower's (x = 1). A charge's relaxation energy is its energy at the other's structure above its own minimum. Its phonon energy is from the cell's curvature along Q about that minimum, and its Huang–Rhys factor counts the phonons in its relaxation. A barrier on the curves is the least classical energy at which the two states meet, with the carrier at its band's edge. Tunnelling or a crossing off the line can make a real activation energy far lower, and a repulsive centre's field adds to it. Marcus's is (released − λ)²/4λ, for the mean relaxation energy λ, where the two are within twofold. A capture is inverted if it releases more than the final charge's relaxation energy. Light's energies are vertical ones, between the level and that band's edge. They're given where they lie in the gap and both charges keep the carrier on the defect, and don't show that it glows. A width is at half height, for a Gaussian. It takes one vibration along the line for all those in the cell, and so is narrower than they would give wherever soft and stiff ones both take part. A cross-section is for direct capture by many phonons alone, into one final structure, and is the coefficient over √(3kT/m), with the density-of-states mass. It leaves out capture through excited or hydrogen-like states, other vibrations, Auger capture and light, so a real one can be far larger. The carrier is taken to be in its band, though many oxides trap holes by themselves. A host's atom between the sites, with an empty site beside it, has sometimes just swung aside by about 1 Å, with its bonds whole. A small v is a vacancy.", "notes_with_values_in_HSE06_unless_they_name_another_method": ["Some of these results are doubtful; see the notes after them."], "band_gap_eV": {"HSE06": 8.11, "DD-r²SCAN": 10.15, "HISS": 9.45, "r²SCAN": 7.15}, "level_above_valence_band_eV": {"HSE06": 0.2, "DD-r²SCAN": 1.06, "HISS": 0.71, "r²SCAN": -0.48}, "distance_between_the_minima_u½Å": {"HSE06": 1.57, "DD-r²SCAN": 1.59, "HISS": 1.59, "r²SCAN": 1.51}, "longest_move_of_an_atom_Å": {"HSE06": 0.18, "DD-r²SCAN": 0.19, "HISS": 0.19, "r²SCAN": 0.17}, "part_of_each_relaxation_energy_from_ions_beyond_the_cell_eV": 0.39, "states": [{"charge": 5, "net_spin_μB": 0, "structure_in_HSE06": "One Au lies between the sites, with 6 O at 1.94 Å and 2 Al at 2.42 Å.", "relaxation_is_a_rough_one_from_an_extended_curve_in": "r²SCAN", "relaxation_energy_eV": {"HSE06": 1.41, "DD-r²SCAN": 1.58, "HISS": 1.6, "r²SCAN": 1.14}, "phonon_energy_meV": {"HSE06": 66, "DD-r²SCAN": 69, "HISS": 70, "r²SCAN": 60}, "Huang_Rhys_factor": {"HSE06": 19.0, "DD-r²SCAN": 21.0, "HISS": 21.0, "r²SCAN": 16.0}}, {"charge": 4, "net_spin_μB": 1, "structure_in_HSE06": "One Au lies between the sites, with 6 O at 1.96 to 2.12 Å and 2 Al at 2.39 Å.", "relaxation_energy_eV": {"HSE06": 1.58, "DD-r²SCAN": 1.71, "HISS": 1.72, "r²SCAN": 1.37}, "phonon_energy_meV": {"HSE06": 61, "DD-r²SCAN": 63, "HISS": 63, "r²SCAN": 58}, "Huang_Rhys_factor": {"HSE06": 23.0, "DD-r²SCAN": 25.0, "HISS": 25.0, "r²SCAN": 21.0}}], "electron_capture": {"reaction": "Au_i(+5) + e⁻ → Au_i(+4)", "centre": "attractive", "energy_released_eV": {"HSE06": 7.91, "DD-r²SCAN": 9.09, "HISS": 8.74, "r²SCAN": 7.63}, "barrier_rests_on_an_extended_curve_in": "HSE06, DD-r²SCAN, HISS and r²SCAN", "barrier_on_the_curves_eV": {"HSE06": "over 2.5", "DD-r²SCAN": "over 2.5", "HISS": "over 2.5", "r²SCAN": "over 2.5"}, "Marcus's_barrier_eV": {"HSE06": "over 2.5", "DD-r²SCAN": "over 2.5", "HISS": "over 2.5", "r²SCAN": "over 2.5"}, "emitted_light_eV": {"HSE06": 6.34, "DD-r²SCAN": 7.38, "HISS": 7.01, "r²SCAN": 6.27}, "its_width_at_0_K_eV": {"HSE06": 0.83, "DD-r²SCAN": 0.86, "HISS": 0.87}, "doubts_on_the_cross_section": "In HSE06 the capture releases over three times its relaxation energy, where one vibration gives far too little, and other routes usually take over. An attractive centre often captures much faster through its hydrogen-like states.", "direct_multiphonon_cross_section_at_300_K_cm²": {"HSE06": "under 1e-24", "DD-r²SCAN": "under 1e-24", "HISS": "under 1e-24", "r²SCAN": "under 1e-24"}, "in_HSE06": {"coupling_eV_per_u½Å": 0.2, "coupling_taken_at": "Au_i(+4)", "Sommerfeld_factor_at_300_K": 50.0}}, "hole_capture": {"reaction": "Au_i(+4) + h⁺ → Au_i(+5)", "centre": "repulsive", "energy_released_eV": {"HSE06": 0.2, "DD-r²SCAN": 1.06, "HISS": 0.71, "r²SCAN": -0.48}, "barrier_on_the_curves_eV": {"DD-r²SCAN": 0.05}, "Marcus's_barrier_eV": {"HSE06": 0.28, "DD-r²SCAN": 0.05, "HISS": 0.14, "r²SCAN": 0.6}, "absorbed_light_that_frees_the_carrier_eV": {"HSE06": 1.78, "DD-r²SCAN": 2.77, "HISS": 2.43, "r²SCAN": 0.88}, "doubts_on_the_cross_section": "The coupling along the line is very weak, as it is where symmetry forbids it, so other vibrations, or a band just past the edge, may carry the capture. A point charge overstates the repulsion of so heavy or weakly screened a carrier.", "direct_multiphonon_cross_section_at_300_K_cm²": {"HSE06": "under 1e-24", "DD-r²SCAN": "under 1e-24", "HISS": "under 1e-24", "r²SCAN": "under 1e-24"}, "in_HSE06": {"coupling_eV_per_u½Å": 0.0003, "coupling_taken_at": "Au_i(+5)", "Sommerfeld_factor_at_300_K": 6.4e-10}}, "agreement_between_methods": {"the_level_lies": {"in the gap's lower half": "HSE06, DD-r²SCAN and HISS", "outside the gap": "r²SCAN"}, "the_lower_barrier_on_the_curves_is": {"the hole's": "HSE06, DD-r²SCAN, HISS and r²SCAN"}, "the_electron's_capture_is": {"inverted": "HSE06, DD-r²SCAN, HISS and r²SCAN"}, "the_hole's_capture_is": {"not inverted": "HSE06, DD-r²SCAN, HISS and r²SCAN"}, "range_of_λ_among_the_hybrids_as_percent_of_its_mean": 10}, "atoms_in_HSE06": {"orbital_that_takes_the_carrier": "By Löwdin's projections at x = 0.5 and one k-point, which can make like atoms differ, it has 32% on Au1 (mostly d), 21% on O1 (mostly p) and 21% on O4 (mostly p), and 1% on the half of the atoms that is furthest from the defect.", "bonds_and_near_distances_that_change_most_Å_from_+5_to_+4": ["Al3–O1 2.208 → 2.024", "Al2–O4 2.208 → 2.024", "O4–Au1 1.940 → 2.119", "O1–Au1 1.940 → 2.119", "O2–Al4 2.208 → 2.139", "Al5–O3 2.208 → 2.140"], "columns": "atom | place at x = 0, in Å from the defect's middle | move to x = 1, in Å | moments at x = 0 and 1, in μB | Bader charges likewise", "nearest_atoms": ["Au1 | 0.00 0.00 0.00 | 0.00 0.00 0.00 | 0.00 0.36 | 1.57 1.26", "O1 | -0.82 1.36 -1.11 | -0.04 0.14 -0.11 | 0.00 0.23 | -1.31 -1.46", "O2 | -1.59 -0.03 1.11 | -0.02 0.01 0.01 | 0.00 0.03 | -1.31 -1.37", "O3 | 1.59 0.03 -1.11 | 0.02 -0.01 -0.01 | 0.00 0.03 | -1.31 -1.37", "O4 | 0.82 -1.36 1.11 | 0.04 -0.14 0.11 | 0.00 0.23 | -1.31 -1.46", "O5 | 0.77 1.39 1.11 | 0.04 0.02 -0.02 | 0.00 0.03 | -1.31 -1.37", "O6 | -0.77 -1.40 -1.11 | -0.04 -0.02 0.02 | 0.00 0.03 | -1.31 -1.36", "Al1 | 0.00 0.00 2.42 | 0.02 -0.05 -0.03 | 0.00 0.00 | 2.58 2.57", "Al2 | -0.04 -2.85 2.50 | 0.04 0.01 -0.02 | 0.00 0.01 | 2.59 2.59", "Al3 | 0.04 2.85 -2.50 | -0.04 -0.01 0.02 | 0.00 0.01 | 2.59 2.59", "Al4 | -2.45 1.46 2.50 | 0.03 -0.02 -0.04 | 0.00 0.00 | 2.59 2.59", "Al5 | 2.45 -1.46 -2.50 | -0.03 0.02 0.04 | 0.00 0.00 | 2.59 2.59"]}, "curves_in_HSE06": {"columns": "x | Q in u½Å | the cell's energy in eV above its own minimum, of Au_i(+5) | of Au_i(+4). Brackets mark a point that the curve leaves out, as one charge's electrons are changing their state there or before it, and a dash one that wasn't obtained.", "points": ["-1.24 | -1.95 | 2.635 | –", "-0.95 | -1.49 | 1.429 | –", "-0.65 | -1.02 | 0.627 | –", "-0.34 | -0.54 | 0.164 | (1.666)", "0.00 | 0.00 | 0.000 | 1.183", "0.25 | 0.39 | 0.076 | 0.648", "0.50 | 0.79 | 0.286 | 0.281", "0.75 | 1.18 | 0.609 | 0.068", "1.00 | 1.57 | 1.018 | 0.000", "1.35 | 2.13 | 1.686 | 0.132", "1.76 | 2.76 | (2.458) | 0.591", "2.18 | 3.42 | (3.244) | 1.390", "2.63 | 4.13 | – | 2.570"]}, "host_crystal": {"primitive_cell_Å": ["-4.7596 0.0000 0.0000", "2.3798 -4.1219 0.0000", "-2.3798 1.3740 4.3321"], "supercell_matrix": [[-2, -3, -1], [0, 2, -1], [3, 0, -1]], "nearest_image_Å": 12.7, "means_over_directions_in_r²SCAN": {"optical_permittivity": 3.1, "static_permittivity": 10.1, "mean_longitudinal_optical_phonon_meV": 108}, "masses_of_one_band_and_valley_in_HSE06": {"electron": {"density_of_states": 0.38, "harmonic_mean": 0.38}, "hole": {"density_of_states": 2.1, "harmonic_mean": 0.9}}}, "notes_on_the_results": {"notes_with_values_in_HSE06_unless_they_name_another_method": ["The search for starts, in HSE06 or r²SCAN, met a state well under its own lowest Au_i(+5), at this charge or another, in which the host had rearranged further or another defect had formed. That state wasn't taken as a start.", "Au_i(+4) is never the lowest charge (a negative U), by at least 0.10 eV: +5 and +3 are equal at 0.10 eV from the valence band's edge.", "The search for starts, in HSE06 or r²SCAN, met a state well under its own lowest Au_i(+4), at this charge or another, in which the host had rearranged further or another defect had formed. That state wasn't taken as a start.", "In HSE06, DD-r²SCAN, HISS and r²SCAN the charge correction of Au_i(+5) is large or fits poorly, so the level is less sure.", "In HSE06, DD-r²SCAN, HISS and r²SCAN the charge correction of Au_i(+4) is large or fits poorly, so the level is less sure.", "In r²SCAN the level lies outside the gap, so one of the two charges would give up its carrier to a band.", "In r²SCAN the carrier changes its orbital on the defect between the minima. The curves keep to one orbital, so barriers beyond that change are less sure."]}, "run_times": ["HSE06 relaxation and search for lower electronic states in our DFT code, 3 runs (191 atoms): 18 to 32 s each on one H100.", "HSE06 in our DFT code: both charges' relaxations, the points of both curves, and the searches for lower electronic states (191 atoms): 158 s on one H100.", "HSE06 relaxation of the perfect supercell, and band edges in the primitive cell, in our DFT code (190 atoms): 22 s on one H200.", "HSE06 electron–phonon couplings with the band edges in our DFT code (191 atoms): 101 s on one H100.", "DD-r²SCAN in our DFT code: both charges' relaxations, the points of both curves, and the searches for lower electronic states (191 atoms): 201 s on one H100.", "DD-r²SCAN relaxation of the perfect supercell, and band edges in the primitive cell, in our DFT code (190 atoms): 14 s on one H200.", "HISS in our DFT code: both charges' relaxations, the points of both curves, and the searches for lower electronic states (191 atoms): 209 s on one H100.", "HISS relaxation of the perfect supercell, and band edges in the primitive cell, in our DFT code (190 atoms): 28 s on one H200.", "r²SCAN in our DFT code: both charges' relaxations, the points of both curves, and the searches for lower electronic states (191 atoms): 973 s on 32 vCPUs (AMD EPYC 9755).", "r²SCAN relaxation of the perfect supercell, and band edges in the primitive cell, in our DFT code (190 atoms): 12 s on 32 vCPUs (AMD EPYC)."]}